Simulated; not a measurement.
{"formula": "Cr2Se9", "space_group": "C2/c", "property": "band gap", "method": {"name": "HSE06, without phonons or spin–orbit coupling", "program": "dft", "known_error": "In our tests on 44 magnetic insulators of 3d metals, HSE06 missed the measured gap, mostly an edge of absorption, by 0.7 eV on average, and was usually too wide."}, "notes": ["Whether the gap is direct is judged in the zone of the magnetic cell, which is twice as large as the crystal's primitive cell and folds its bands.", "HSE06 can open a false gap in a magnetic chalcogenide, pnictide or intermetallic compound of V, Cr, Fe, Co or Ni that is really a metal, or make a real gap far too wide: in one of our tests three times the measured one.", "The remaining notes are on the crystal's structure and ground state.", "r²SCAN+rVV10 can choose the wrong magnetic order, or give one to a crystal that really has none."], "caution": "The crystal's structure or ground state is in some doubt; see the notes after the results.", "values": {"band_gap_eV": 1.17, "gap_type": "direct", "least_direct_gap_eV": 1.17}, "structure": {"cell": {"a": 10.744, "b": 12.004, "c": 8.559, "beta": 92.95}, "sites": [["Cr", "8f", 0.1198, 0.2328, 0.4399], ["Se", "4e", 0, 0.101, 0.25], ["Se", "8f", 0.0752, 0.1562, 0.9668], ["Se", "8f", 0.0854, 0.3373, 0.0573], ["Se", "8f", 0.189, 0.3434, 0.6776], ["Se", "8f", 0.2401, 0.4118, 0.4353]], "relaxed_in": "r²SCAN+rVV10", "starting_structure": "a guess, made by putting other elements into another crystal's structure, and relaxing or resizing it with learned potentials"}, "ground_state": {"method": "r²SCAN+rVV10", "program": "dft", "energy_above_hull_meV_per_atom": 158, "band_gap_eV": 0.66, "magnetic_order": "antiferromagnetic"}, "notes_on_the_results": {"notes": ["The remaining notes are on the crystal's structure and ground state.", "The crystal's relaxation moved far from the starting structure.", "Started from a learned potential's guess instead, DFT relaxes the crystal into another form, with space group C2/c and 27.73 Å³ per atom, which is 7 meV per atom lower, and which the energy above the hull doesn't count."]}, "run_times": {"this_property": ["HSE06 single point with band energies (44 atoms, 4 k-points, bands at 3 k-points, spin-polarised): 2.5 min on 32 vCPUs (Intel Xeon)."]}}